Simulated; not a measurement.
{"formula": "Mn2Pd6Cu", "space_group": "P4_2/mnm", "property": "magnetic moments under pressure", "method": {"name": "r²SCAN, from cells of slightly less and more volume with the shape and atoms relaxed, at 0 K", "program": "dft", "known_error": "In our tests of r²SCAN on three strongly magnetic metals, the net moment's fall with pressure was within 12% of the measured one in two of them, but three times too small in YFe₂, and in 29 crystals whose d ln m/d ln V was 1 or more, another meta-GGA found no magnetic order in half, and typically differed by a factor of two in the rest."}, "notes": ["The remaining notes are on the crystal's structure and ground state.", "A non-collinear magnetic order, of which none was calculated, may be lower.", "r²SCAN can give a metal moments that are too large, or that the real one lacks, and can choose the wrong order."], "structure": {"cell": {"a": 8.086, "c": 3.992}, "sites": [["Mn", "4f", 0.3182, 0.3182, 0], ["Pd", "4g", 0.3539, 0.6461, 0], ["Pd", "8i", 0.0121, 0.6728, 0], ["Cu", "2a", 0, 0, 0]], "relaxed_in": "r²SCAN", "starting_structure": "a calculated one from the Alexandria database"}, "values": {"log_moment_slope_with_log_volume": 0.27, "hydrostatic_bulk_modulus_GPa": 160}, "ground_state": {"method": "r²SCAN", "program": "dft", "energy_above_hull_meV_per_atom": 3, "magnetic_order": "antiferromagnetic"}, "notes_on_the_results": {"notes": ["With 2% less and more volume (steps of 0.02 in ln V), and the shape and atoms relaxed, in the same magnetic order, the pressure changes by +3.36 and −3.03 GPa, which is a bulk modulus of 160 GPa. Each 1% of volume changes a by 0.32% and c by 0.37%.", "The integral of the spin density's size, which is 1.04 μB per atom, changes by −0.55% when squeezed and by +0.52% when stretched, so d ln m/d ln V is 0.27."]}, "run_times": {"this_property": ["r²SCAN relaxation in a fixed cell, 5 runs (18 atoms, 350 k-points, spin-polarised): from 63 s (1 step) to 2.4 min (4 steps) on 16 vCPUs (Intel Xeon), summing to 7.5 min."]}}